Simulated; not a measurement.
{"series": "Core levels after adsorption of ZrCl4 on the close-packed faces of bare metals", "what_changes": "the metal", "about": "These values are gathered from the members' own records, and the series may have further members that aren't given here. A pair of members is compared in the methods that have both. The methods disagree on it if two put it in opposite orders, each by more than any stated margin, and it's otherwise too close to tell if one is within that margin. Signs are counted likewise. A percentage is null where the mean size is within the margin. Agreement between methods doesn't show that they're right.", "quantities": [{"quantity": "Zr 3d5/2 binding energy from the Fermi level, in eV", "methods_and_checks": ["Plane-wave PAW DFT in VASP 6.6.1, as the difference of total energies with and without a core hole, corrected on a surface for the hole's periodic images. Each functional takes the same structure, which r²SCAN+rVV10 in our DFT code relaxed, mostly from a learned potential's proposal. Each element's binding energies are tied to one measured line, so the functionals' agreement on their size shows little, and it's their changes between members that test them. The runs have a frozen core, and on our test molecules r²SCAN's 2p shifts of Al, Si, P and S were on average 6 to 7% larger than all-electron PySCF's, by up to 0.6 eV, and some metals' were off by as large a share or more. A small shift whose initial- and final-state parts nearly cancel can be off by a larger one. A member with unlike atoms of an element gives the sort that its note names. Unless the quantity names an element, that atom can be of another element from one member to the next, as the one that binds comes first. Outside metals each face has its own zero, its vacuum level, so a change of binding energy between faces includes that of their potentials, and spectra wouldn't show it as it stands. Members can differ in their site and coverage, and their own records have the known errors."], "members": [{"member": "bare Al(111)", "note": "3d5/2 of Zr in ZrCl4, bonded to 4 Cl, and to 4 Al of the surface; its sort is unchecked against measurements", "r²SCAN": 180.35, "RPBE": 180.23, "PBEsol": 180.18}, {"member": "bare Co(0001)", "note": "3d5/2 of Zr in ZrCl4, bonded to 4 Cl, and to 3 Co of the surface; its own record has a doubt; its sort is unchecked against measurements", "r²SCAN": 180.21, "RPBE": 180.11, "PBEsol": 180.07}, {"member": "bare Cu(111)", "note": "3d5/2 of Zr in ZrCl4, bonded to 4 Cl, and to 5 Cu of the surface; its sort is unchecked against measurements", "r²SCAN": 180.59, "RPBE": 180.43, "PBEsol": 180.39}, {"member": "bare Ru(0001)", "note": "3d5/2 of Zr in ZrCl4, bonded to 4 Cl, and to Ru of the surface; its sort is unchecked against measurements", "r²SCAN": 180.12, "RPBE": 180.0, "PBEsol": 179.94}, {"member": "bare Rh(111)", "note": "3d5/2 of Zr in ZrCl4, bonded to 4 Cl, and to 4 Rh of the surface; its sort is unchecked against measurements", "r²SCAN": 180.33, "RPBE": 180.18, "PBEsol": 180.11}, {"member": "bare W(110)", "note": "3d5/2 of Zr in ZrCl4, bonded to 4 Cl, and to 4 W of the surface; its own record has a doubt; its sort is unchecked against measurements", "r²SCAN": 179.67, "RPBE": 179.6, "PBEsol": 179.58}, {"member": "bare Ir(111)", "note": "3d5/2 of Zr in ZrCl4, bonded to 4 Cl, and to 2 Ir of the surface; its sort is unchecked against measurements", "r²SCAN": 180.46, "RPBE": 180.31, "PBEsol": 180.24}], "agreement": {"margin": 0.1, "all methods": {"on_each_member's_sign": {"agree": 7, "disagree": 0}, "on_each_pair's_order": {"agree": 17, "disagree": 0, "too_close_to_tell": 4}}, "RPBE against r²SCAN": {"on_each_member's_sign": {"agree": 7, "disagree": 0}, "on_each_pair's_order": {"agree": 17, "disagree": 0, "too_close_to_tell": 4}, "mean_difference": -0.124, "mean_absolute_difference_as_percent_of_the_mean_size": 0.1, "mean_absolute_difference_in_changes_between_members_as_percent_of_their_mean_size": 11.2}, "PBEsol against r²SCAN": {"on_each_member's_sign": {"agree": 7, "disagree": 0}, "on_each_pair's_order": {"agree": 17, "disagree": 0, "too_close_to_tell": 4}, "mean_difference": -0.174, "mean_absolute_difference_as_percent_of_the_mean_size": 0.1, "mean_absolute_difference_in_changes_between_members_as_percent_of_their_mean_size": 16.2}}}, {"quantity": "shift from free ZrCl4's Zr bonded to 4 Cl, in eV", "methods_and_checks": ["Plane-wave PAW DFT in VASP 6.6.1, as the difference of total energies with and without a core hole, corrected on a surface for the hole's periodic images. Each functional takes the same structure, which r²SCAN+rVV10 in our DFT code relaxed, mostly from a learned potential's proposal. Each element's binding energies are tied to one measured line, so the functionals' agreement on their size shows little, and it's their changes between members that test them. The runs have a frozen core, and on our test molecules r²SCAN's 2p shifts of Al, Si, P and S were on average 6 to 7% larger than all-electron PySCF's, by up to 0.6 eV, and some metals' were off by as large a share or more. A small shift whose initial- and final-state parts nearly cancel can be off by a larger one. A member with unlike atoms of an element gives the sort that its note names. Unless the quantity names an element, that atom can be of another element from one member to the next, as the one that binds comes first. Outside metals each face has its own zero, its vacuum level, so a change of binding energy between faces includes that of their potentials, and spectra wouldn't show it as it stands. Members can differ in their site and coverage, and their own records have the known errors."], "members": [{"member": "bare Al(111)", "note": "3d5/2 of Zr in ZrCl4, bonded to 4 Cl, and to 4 Al of the surface; counted from free ZrCl4's Zr bonded to 4 Cl; its sort is unchecked against measurements", "r²SCAN": -4.93, "RPBE": -4.79, "PBEsol": -4.67}, {"member": "bare Co(0001)", "note": "3d5/2 of Zr in ZrCl4, bonded to 4 Cl, and to 3 Co of the surface; counted from free ZrCl4's Zr bonded to 4 Cl; its own record has a doubt; its sort is unchecked against measurements", "r²SCAN": -4.12, "RPBE": -4.1, "PBEsol": -3.78}, {"member": "bare Cu(111)", "note": "3d5/2 of Zr in ZrCl4, bonded to 4 Cl, and to 5 Cu of the surface; counted from free ZrCl4's Zr bonded to 4 Cl; its sort is unchecked against measurements", "r²SCAN": -3.91, "RPBE": -3.95, "PBEsol": -3.64}, {"member": "bare Ru(0001)", "note": "3d5/2 of Zr in ZrCl4, bonded to 4 Cl, and to Ru of the surface; counted from free ZrCl4's Zr bonded to 4 Cl; its sort is unchecked against measurements", "r²SCAN": -4.18, "RPBE": -4.13, "PBEsol": -3.84}, {"member": "bare Rh(111)", "note": "3d5/2 of Zr in ZrCl4, bonded to 4 Cl, and to 4 Rh of the surface; counted from free ZrCl4's Zr bonded to 4 Cl; its sort is unchecked against measurements", "r²SCAN": -3.89, "RPBE": -3.84, "PBEsol": -3.56}, {"member": "bare W(110)", "note": "3d5/2 of Zr in ZrCl4, bonded to 4 Cl, and to 4 W of the surface; counted from free ZrCl4's Zr bonded to 4 Cl; its own record has a doubt; its sort is unchecked against measurements", "r²SCAN": -4.77, "RPBE": -4.71, "PBEsol": -4.46}, {"member": "bare Ir(111)", "note": "3d5/2 of Zr in ZrCl4, bonded to 4 Cl, and to 2 Ir of the surface; counted from free ZrCl4's Zr bonded to 4 Cl; its sort is unchecked against measurements", "r²SCAN": -3.33, "RPBE": -3.33, "PBEsol": -3.07}], "agreement": {"margin": 0.1, "all methods": {"on_each_member's_sign": {"agree": 7, "disagree": 0}, "on_each_pair's_order": {"agree": 18, "disagree": 0, "too_close_to_tell": 3}}, "RPBE against r²SCAN": {"on_each_member's_sign": {"agree": 7, "disagree": 0}, "on_each_pair's_order": {"agree": 18, "disagree": 0, "too_close_to_tell": 3}, "mean_difference": 0.04, "mean_absolute_difference_as_percent_of_the_mean_size": 1.2, "mean_absolute_difference_in_changes_between_members_as_percent_of_their_mean_size": 10.1}, "PBEsol against r²SCAN": {"on_each_member's_sign": {"agree": 7, "disagree": 0}, "on_each_pair's_order": {"agree": 19, "disagree": 0, "too_close_to_tell": 2}, "mean_difference": 0.301, "mean_absolute_difference_as_percent_of_the_mean_size": 7.2, "mean_absolute_difference_in_changes_between_members_as_percent_of_their_mean_size": 6.7}}}, {"quantity": "Cl 2p3/2 binding energy from the Fermi level, in eV", "methods_and_checks": ["Plane-wave PAW DFT in VASP 6.6.1, as the difference of total energies with and without a core hole, corrected on a surface for the hole's periodic images. Each functional takes the same structure, which r²SCAN+rVV10 in our DFT code relaxed, mostly from a learned potential's proposal. Each element's binding energies are tied to one measured line, so the functionals' agreement on their size shows little, and it's their changes between members that test them. The runs have a frozen core, and on our test molecules r²SCAN's 2p shifts of Al, Si, P and S were on average 6 to 7% larger than all-electron PySCF's, by up to 0.6 eV, and some metals' were off by as large a share or more. A small shift whose initial- and final-state parts nearly cancel can be off by a larger one. A member with unlike atoms of an element gives the sort that its note names. Unless the quantity names an element, that atom can be of another element from one member to the next, as the one that binds comes first. Outside metals each face has its own zero, its vacuum level, so a change of binding energy between faces includes that of their potentials, and spectra wouldn't show it as it stands. Members can differ in their site and coverage, and their own records have the known errors."], "members": [{"member": "bare Al(111)", "note": "2p3/2 of Cl in ZrCl4, bonded to Zr, and to Al of the surface; its sort is unchecked against measurements", "r²SCAN": 198.9, "RPBE": 198.89, "PBEsol": 198.95}, {"member": "bare Co(0001)", "note": "2p3/2 of Cl in ZrCl4, bonded to Zr, and to 2 Co of the surface; its sort is unchecked against measurements", "r²SCAN": 198.96, "RPBE": 198.94, "PBEsol": 198.95}, {"member": "bare Cu(111)", "note": "2p3/2 of Cl in ZrCl4, bonded to Zr, and to Cu of the surface; its sort is unchecked against measurements", "r²SCAN": 198.44, "RPBE": 198.46, "PBEsol": 198.46}, {"member": "bare Ru(0001)", "note": "2p3/2 of Cl in ZrCl4, bonded to Zr, and to 2 Ru of the surface; its sort is unchecked against measurements", "r²SCAN": 199.03, "RPBE": 199.04, "PBEsol": 199.08}, {"member": "bare Rh(111)", "note": "2p3/2 of Cl in ZrCl4, bonded to Zr, and to Rh of the surface; its sort is unchecked against measurements", "r²SCAN": 198.34, "RPBE": 198.36, "PBEsol": 198.37}, {"member": "bare W(110)", "note": "2p3/2 of Cl in ZrCl4, bonded to Zr, and to 3 W of the surface; its own record has a doubt; its sort is unchecked against measurements", "r²SCAN": 199.67, "RPBE": 199.68, "PBEsol": 199.72}, {"member": "bare Ir(111)", "note": "2p3/2 of Cl in ZrCl4, bonded to Zr, and to Ir of the surface; its sort is unchecked against measurements", "r²SCAN": 198.26, "RPBE": 198.32, "PBEsol": 198.34}], "agreement": {"margin": 0.1, "all methods": {"on_each_member's_sign": {"agree": 7, "disagree": 0}, "on_each_pair's_order": {"agree": 17, "disagree": 0, "too_close_to_tell": 4}}, "RPBE against r²SCAN": {"on_each_member's_sign": {"agree": 7, "disagree": 0}, "on_each_pair's_order": {"agree": 17, "disagree": 0, "too_close_to_tell": 4}, "mean_difference": 0.0129, "mean_absolute_difference_as_percent_of_the_mean_size": 0.0, "mean_absolute_difference_in_changes_between_members_as_percent_of_their_mean_size": 5.1}, "PBEsol against r²SCAN": {"on_each_member's_sign": {"agree": 7, "disagree": 0}, "on_each_pair's_order": {"agree": 17, "disagree": 0, "too_close_to_tell": 4}, "mean_difference": 0.0386, "mean_absolute_difference_as_percent_of_the_mean_size": 0.0, "mean_absolute_difference_in_changes_between_members_as_percent_of_their_mean_size": 5.7}}}, {"quantity": "shift from free ZrCl4's Cl bonded to Zr, in eV", "methods_and_checks": ["Plane-wave PAW DFT in VASP 6.6.1, as the difference of total energies with and without a core hole, corrected on a surface for the hole's periodic images. Each functional takes the same structure, which r²SCAN+rVV10 in our DFT code relaxed, mostly from a learned potential's proposal. Each element's binding energies are tied to one measured line, so the functionals' agreement on their size shows little, and it's their changes between members that test them. The runs have a frozen core, and on our test molecules r²SCAN's 2p shifts of Al, Si, P and S were on average 6 to 7% larger than all-electron PySCF's, by up to 0.6 eV, and some metals' were off by as large a share or more. A small shift whose initial- and final-state parts nearly cancel can be off by a larger one. A member with unlike atoms of an element gives the sort that its note names. Unless the quantity names an element, that atom can be of another element from one member to the next, as the one that binds comes first. Outside metals each face has its own zero, its vacuum level, so a change of binding energy between faces includes that of their potentials, and spectra wouldn't show it as it stands. Members can differ in their site and coverage, and their own records have the known errors."], "members": [{"member": "bare Al(111)", "note": "2p3/2 of Cl in ZrCl4, bonded to Zr, and to Al of the surface; counted from free ZrCl4's Cl bonded to Zr; its sort is unchecked against measurements", "r²SCAN": -3.03, "RPBE": -3.03, "PBEsol": -2.96}, {"member": "bare Co(0001)", "note": "2p3/2 of Cl in ZrCl4, bonded to Zr, and to 2 Co of the surface; counted from free ZrCl4's Cl bonded to Zr; its sort is unchecked against measurements", "r²SCAN": -2.03, "RPBE": -2.18, "PBEsol": -1.96}, {"member": "bare Cu(111)", "note": "2p3/2 of Cl in ZrCl4, bonded to Zr, and to Cu of the surface; counted from free ZrCl4's Cl bonded to Zr; its sort is unchecked against measurements", "r²SCAN": -2.71, "RPBE": -2.83, "PBEsol": -2.63}, {"member": "bare Ru(0001)", "note": "2p3/2 of Cl in ZrCl4, bonded to Zr, and to 2 Ru of the surface; counted from free ZrCl4's Cl bonded to Zr; its sort is unchecked against measurements", "r²SCAN": -1.92, "RPBE": -1.99, "PBEsol": -1.76}, {"member": "bare Rh(111)", "note": "2p3/2 of Cl in ZrCl4, bonded to Zr, and to Rh of the surface; counted from free ZrCl4's Cl bonded to Zr; its sort is unchecked against measurements", "r²SCAN": -2.53, "RPBE": -2.57, "PBEsol": -2.35}, {"member": "bare W(110)", "note": "2p3/2 of Cl in ZrCl4, bonded to Zr, and to 3 W of the surface; counted from free ZrCl4's Cl bonded to Zr; its own record has a doubt; its sort is unchecked against measurements", "r²SCAN": -1.41, "RPBE": -1.53, "PBEsol": -1.38}, {"member": "bare Ir(111)", "note": "2p3/2 of Cl in ZrCl4, bonded to Zr, and to Ir of the surface; counted from free ZrCl4's Cl bonded to Zr; its sort is unchecked against measurements", "r²SCAN": -2.18, "RPBE": -2.23, "PBEsol": -2.02}], "agreement": {"margin": 0.1, "all methods": {"on_each_member's_sign": {"agree": 7, "disagree": 0}, "on_each_pair's_order": {"agree": 20, "disagree": 0, "too_close_to_tell": 1}}, "RPBE against r²SCAN": {"on_each_member's_sign": {"agree": 7, "disagree": 0}, "on_each_pair's_order": {"agree": 20, "disagree": 0, "too_close_to_tell": 1}, "mean_difference": -0.0786, "mean_absolute_difference_as_percent_of_the_mean_size": 3.5, "mean_absolute_difference_in_changes_between_members_as_percent_of_their_mean_size": 9.8}, "PBEsol against r²SCAN": {"on_each_member's_sign": {"agree": 7, "disagree": 0}, "on_each_pair's_order": {"agree": 20, "disagree": 0, "too_close_to_tell": 1}, "mean_difference": 0.107, "mean_absolute_difference_as_percent_of_the_mean_size": 4.7, "mean_absolute_difference_in_changes_between_members_as_percent_of_their_mean_size": 10.4}}}, {"quantity": "shift from the substrate's own line, of a surface atom that the species has changed, in eV", "methods_and_checks": ["Plane-wave PAW DFT in VASP 6.6.1, as the difference of total energies with and without a core hole, corrected on a surface for the hole's periodic images. Each functional takes the same structure, which r²SCAN+rVV10 in our DFT code relaxed, mostly from a learned potential's proposal. Each element's binding energies are tied to one measured line, so the functionals' agreement on their size shows little, and it's their changes between members that test them. The runs have a frozen core, and on our test molecules r²SCAN's 2p shifts of Al, Si, P and S were on average 6 to 7% larger than all-electron PySCF's, by up to 0.6 eV, and some metals' were off by as large a share or more. A small shift whose initial- and final-state parts nearly cancel can be off by a larger one. A member with unlike atoms of an element gives the sort that its note names. Unless the quantity names an element, that atom can be of another element from one member to the next, as the one that binds comes first. Outside metals each face has its own zero, its vacuum level, so a change of binding energy between faces includes that of their potentials, and spectra wouldn't show it as it stands. Members can differ in their site and coverage, and their own records have the known errors."], "members": [{"member": "bare Al(111)", "note": "2p3/2 of surface Al bonded to 6 Al, and to Cl and Zr of the species; its sort is unchecked against measurements", "r²SCAN": 0.48, "RPBE": 0.49, "PBEsol": 0.48}, {"member": "bare Co(0001)", "note": "2p3/2 of surface Co bonded to 9 Co, and to Zr of the species; its own record has a doubt; its sort is unchecked against measurements", "r²SCAN": 0.1, "RPBE": 0.1, "PBEsol": 0.07}, {"member": "bare Cu(111)", "note": "2p3/2 of surface Cu bonded to 9 Cu, and to Zr of the species; its sort is unchecked against measurements", "r²SCAN": 0.55, "RPBE": 0.52, "PBEsol": 0.51}, {"member": "bare Ru(0001)", "note": "3d5/2 of surface Ru bonded to 9 Ru, and to Zr of the species; its sort is unchecked against measurements", "r²SCAN": -0.49, "RPBE": -0.46, "PBEsol": -0.48}, {"member": "bare Rh(111)", "note": "3d5/2 of surface Rh bonded to 9 Rh, and to Zr of the species; its sort is unchecked against measurements", "r²SCAN": -0.1, "RPBE": -0.13, "PBEsol": -0.17}, {"member": "bare W(110)", "note": "4f7/2 of surface W bonded to 10 W, and to Cl and Zr of the species; its own record has a doubt; its sort is unchecked against measurements", "r²SCAN": -0.15, "RPBE": -0.13, "PBEsol": -0.12}, {"member": "bare Ir(111)", "note": "4f7/2 of surface Ir bonded to 9 Ir, and to Cl and Zr of the species; its sort is unchecked against measurements", "r²SCAN": -0.29, "RPBE": -0.29, "PBEsol": -0.27}], "agreement": {"margin": 0.1, "all methods": {"on_each_member's_sign": {"agree": 5, "disagree": 0, "too_close_to_tell": 2}, "on_each_pair's_order": {"agree": 18, "disagree": 0, "too_close_to_tell": 3}}, "RPBE against r²SCAN": {"on_each_member's_sign": {"agree": 5, "disagree": 0, "too_close_to_tell": 2}, "on_each_pair's_order": {"agree": 19, "disagree": 0, "too_close_to_tell": 2}, "mean_difference": 0.0, "mean_absolute_difference_as_percent_of_the_mean_size": 5.6, "mean_absolute_difference_in_changes_between_members_as_percent_of_their_mean_size": 5.9}, "PBEsol against r²SCAN": {"on_each_member's_sign": {"agree": 5, "disagree": 0, "too_close_to_tell": 2}, "on_each_pair's_order": {"agree": 18, "disagree": 0, "too_close_to_tell": 3}, "mean_difference": -0.0114, "mean_absolute_difference_as_percent_of_the_mean_size": 9.3, "mean_absolute_difference_in_changes_between_members_as_percent_of_their_mean_size": 9.4}}}]}